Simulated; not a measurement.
{"formula": "RbK2GaAs2", "space_group": "Ibam", "property": "spin–orbit splittings at the band edges", "method": {"name": "r²SCAN with spin–orbit coupling", "program": "dft", "known_error": "In our tests on 11 semiconductors with no atom heavier than tellurium, r²SCAN's split-off energies were typically 5% under the measured ones (in Carrier and Wei, arXiv:cond-mat/0403409), while its gaps are usually too narrow, and its spin splittings have had only one test against measurement (Sakano et al., arXiv:1205.3005)."}, "notes": ["The bands, and so the gap, were made self-consistent with spin–orbit coupling, with no atom moved.", "The crystal has an inversion, which with time reversal keeps every level twofold, so no band's spins are split."], "caution": "The crystal's structure or ground state is in some doubt; see the notes after the results.", "values": {"r²SCAN_gap_without_the_coupling_eV": 0.79, "r²SCAN_gap_with_the_coupling_eV": 0.79, "valence_top_at": "Γ", "conduction_bottom_at": "Γ", "valence_spin_splitting_meV": 0, "valence_spin_splitting_coefficient_α_eV_Å": 0, "conduction_spin_splitting_meV": 0, "conduction_spin_splitting_coefficient_α_eV_Å": 0}, "structure": {"cell": {"a": 8.328, "b": 13.71, "c": 6.772}, "sites": [["Rb", "4a", 0, 0, 0.25], ["K", "8j", 0.1868, 0.3209, 0], ["Ga", "4b", 0.5, 0, 0.25], ["As", "8j", 0.1723, 0.5914, 0]], "relaxed_in": "r²SCAN+rVV10", "starting_structure": "a calculated one from the Alexandria database"}, "ground_state": {"method": "r²SCAN+rVV10", "program": "dft", "energy_above_hull_meV_per_atom": 22, "magnetic_order": "none"}, "notes_on_the_results": {"notes": ["Without the coupling, neither edge is a threefold level that lies clear of the other bands, so no split-off energy is given.", "The remaining notes are on the crystal's structure and ground state.", "At its size, the gap in r²SCAN+rVV10 is typically 20 to 40% too narrow, by our tests, and can be under half the real one."]}, "run_times": {"this_property": ["r²SCAN single point, 2 runs (12 atoms): 9 s (32 k-points) and 19 s (120 k-points) on 4 vCPUs (Intel Xeon).", "r²SCAN single point with band energies (12 atoms, 72 k-points, bands at 76 k-points): 15 s on 16 vCPUs (Intel Xeon).", "r²SCAN single point with band energies (12 atoms, 72 k-points, bands at 4 k-points): 24 s on 4 vCPUs (Intel Xeon).", "r²SCAN+SOC single point with band energies (12 atoms, 48 k-points, with a search for the band edges over many further k-points): 27 s on 16 vCPUs (Intel Xeon).", "Together these used 15 vCPU-minutes."]}}